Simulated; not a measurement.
{"step": "Ru(dmbd)(CO)3* → Ru(CO)3* + dmbd*", "covered_by": "dmbd*, 2 in the cell, or 1.2 a nm²", "abbreviations": {"dmbd": "2,3-dimethylbutadiene, C6H10"}, "face": "RuAl(100)", "about": "Part of a network of reactions for the thermal atomic layer deposition of RuAl on itself. The slab was cut from the crystal at rev-vdW-DF2's lattice (a = 2.993 Å), and is 8.8 Å thick, with its lowest 57% of atoms held and Al outermost. In rev-vdW-DF2 it had the lowest surface energy of 8 endings of 5 low-index faces that aren't polar, each in its smallest cell, at chemical potentials midway between those of the film's equilibria with its two neighbouring solids. In rev-vdW-DF2's tests of this slab with Cl, CO and an adatom, a finer k-mesh than the energies' moved an energy of adsorption by up to 0.02 eV (0.9%), a wider cell (where the site was the same) by 0.02 eV (0.9%), and more held layers by 0.02 eV (1.2%), where the percentages are of those energies' mean size.", "method": "Plane-wave PAW DFT in our DFT code. rev-vdW-DF2 made the structures and vibrations, from starts that learned potentials proposed, and r²SCAN+rVV10, optB88-vdW and RPBE are single points on those structures. optB88-vdW is close kin to rev-vdW-DF2, so their agreement shows little. RPBE has no dispersion, so it binds large fragments too weakly, to the slab and to each other. A star marks what is adsorbed. Energies are electronic, with no zero-point energy unless they say so. PET-MAD ran with D3 dispersion. The slab is Al72Ru54, with its lowest 72 atoms held, in a cell of 1.61 nm² by 30 Å, with a dipole correction. Its k-mesh is 2×2 shifted for structures and 3×3 for energies, which are extrapolated from a Gaussian smearing of 0.2 eV. Each energy had a search for lower electronic states. rev-vdW-DF2's also tested for a magnet, and the other methods have spin only where it found one. In a bond or a structure the slab's atoms are marked (s) and the layer's (l), and z is from the slab's highest atom under the layer alone. Atoms count as bonded within 1.22 times the sum of their covalent radii plus 0.1 Å, and hollows of different stacking aren't told apart. Wavenumbers are with the slab held still, so by the reduced mass the stretch of a bond to one of its atoms is too low, by up to about half where that atom is much the lighter. The layer is held still too, so the stretch of a heavy atom's bond to one of its light atoms can be several times too low. The layer's copies are spectators, and whatever the equation names is added to them. Every structure has that same count, which stay whole on the slab but are arranged anew, and its energy is taken against the layer alone, as its own search arranged it, which needn't be the lowest way. What is added can squeeze the spectators into the rest of a small cell, which can cost more than on a wide face at this coverage. Only a metal atom that is added, bare or in a complex, may bond to spectators, and not if one of its ligands is their like. Any other bond to one counts as another species, and so as another step. Whether such a layer would form, or last at a process's temperature, isn't tested here. Each reactant and product is at its lowest found, in a cell of its own with the whole layer. But Ru(dmbd)(CO)3* was sought by landing the free molecule, so a lower form may lie behind a barrier. A path may pass through such a form, and the values still count from the given one.", "the_layer_alone_in_rev-vdW-DF2": {"copies_by_their_bonds": {"C to 1 Al (×2)": 2}}, "search": "The learned potential PET-MAD began 64 scans, tried tops in 96 further arrangements of the spectators, and refined the lowest. DFT tried 4 of its lowest paths, and a lower one may exist. Moves between sites, of the spectators too, are taken to be faster than the step.", "known_errors": ["Against 15 barriers of small molecules on Ru, Rh, Ir and NiAl, derived from measurements (three are those of functionals that match molecular beams, one of them RPBE), the mean absolute error was 0.41 eV (46% of the mean size) in rev-vdW-DF2, 0.50 (55%) in r²SCAN+rVV10, 0.35 (39%) in optB88-vdW and 0.16 (18%) in RPBE. On average rev-vdW-DF2 put the 7 from the gas 0.56 eV (77%) too low, the 5 splittings on the surface 0.29 eV (31%) too low and the 3 recombinations 0.28 eV (22%) too high. In rev-vdW-DF2, 29 differences between them of over 0.2 eV (0.87 on average) were 58% off, and 86% had the right sign. So rev-vdW-DF2 missed our pass mark (0.2 eV and 25%, with differences under 50% off and 85% right in sign). RPBE met it. Trends between faces are barely tested. No measured case had a halogen, a precursor or a large ligand, or was on Mo or a silicide.", "In all 26 whole reactions that were checked against tabulated enthalpies (of metal halides, carbonyls and RuO₄), all four methods put the way from the gaseous precursor to the film too far uphill, by a mean 1.6 to 1.9 eV a molecule (47% to 57% of the mean size). Their spread doesn't show this error, and how it's shared among the steps is unknown.", "That check is of clean faces. Among spectators only two values were checked, water's binding among O on Ru and CO's barrier to burning among O on Rh (with 0.44 of a layer, against the measured 0.5), and the mean absolute error was 0.18 eV (20% of the mean size) in rev-vdW-DF2, 0.33 (37%) in r²SCAN+rVV10, 0.18 (21%) in optB88-vdW and 0.27 (30%) in RPBE. These are too few for a pass.", "A lower arrangement may exist. A fragment that is no step's reactant has seldom had such a start.", "Of 161 random states and tops on covered faces, a search twice as long from another seed found one lower by over 0.1 eV for 29 (18%), by 1.12 eV at most, and only a higher one for 25. It found one for 1 of the 2 that had none.", "In 14 random cases with no spin in the narrower cells, VASP's r²SCAN+rVV10 gave the saddles' heights over their two ends within 0.008 eV of this program's on average (1.0% of their mean size), and 0.04 eV at worst."], "outcome": "The top is a saddle that was converged on DFT's forces, with a negative curvature along its mode. DFT relaxations from its two sides gave the structures before and after it. Those could stop at 0.05 eV/Å, so either may be a shelf and no true minimum.", "top_above_the_reactants_eV": {"covered": {"rev-vdW-DF2": 0.69, "r²SCAN+rVV10": 0.75, "optB88-vdW": 0.67, "RPBE": 0.62, "range": "0.13 eV, 19% of their mean size (0.08 eV without RPBE)"}, "clean": {"r²SCAN+rVV10": 0.56, "RPBE": 0.41}}, "top_above_the_free_molecule_eV": {"covered": {"rev-vdW-DF2": -0.61, "r²SCAN+rVV10": -0.57, "optB88-vdW": -0.92, "RPBE": 0.85, "range": "1.77 eV, 240% of their mean size (0.35 eV without RPBE)", "signs": "differ, but only by RPBE's"}, "clean": {"r²SCAN+rVV10": -0.82, "optB88-vdW": -1.06, "RPBE": 0.55}}, "rise_of_the_top_from_the_clean_face_eV": {"r²SCAN+rVV10": 0.25, "optB88-vdW": 0.14, "RPBE": 0.3, "signs": "agree"}, "rates": {"about": "By transition-state theory, at kT/h over the highest in free energy of the top and the two sides, with no tunnelling, diffusion or count of equivalent paths. Where two fragments meet, a constant is per site, and is to be multiplied by both coverages. The adsorbate's atoms vibrate harmonically on a rigid slab, with imaginary modes and those under 50 cm⁻¹ raised to that, which understates the entropy of what is loosely bound. They leave out the layer's own vibrations and the entropy of its arrangements. The products apart have no energy here, so no rise to them is counted.", "°C": [200, 300, 400], "forward": {"rev-vdW-DF2_zero_point_change_to_the_top_eV": -0.05, "rev-vdW-DF2_prefactor_over_the_top_at_300_°C_per_s": "2.3e+13", "log10_rate_constant_per_s": {"rev-vdW-DF2": [6.5, 7.8, 8.7], "r²SCAN+rVV10": [5.9, 7.2, 8.2], "optB88-vdW": [6.7, 7.9, 8.8], "RPBE": [7.2, 8.4, 9.2], "range": [1.3, 1.2, 1.0], "range_without_RPBE": [0.8, 0.7, 0.6]}}, "from_the_gas": {"about": "Of an ideal gas that is trapped at every collision, and then either leaves or takes this step, on 15 sites a nm². It assumes a free way to where the path begins, which may be a ready hole in the layer, so the real chance may be orders of magnitude lower.", "collisions_per_site_and_s_at_10_Pa": [4900.0, 4500.0, 4100.0], "log10_chance_per_collision_if_the_way_in_is_free": {"rev-vdW-DF2": [0.0, -0.2, -0.6], "r²SCAN+rVV10": [-0.1, -0.3, -0.8], "optB88-vdW": [0.0, 0.0, 0.0], "RPBE": [-14.2, -12.6, -11.3], "range": [14.2, 12.6, 11.3], "range_without_RPBE": [0.1, 0.3, 0.8]}}}, "in_rev-vdW-DF2": {"apart": {"Ru(dmbd)(CO)3*": "Ru to 1 Al; O to 1 Al (×2)"}, "along_the_path": {"before": {"eV_against_the_top_on_the_structures_mesh": -0.67, "parting_Ru1–C2_Å": 2.24, "bonded": "Ru to 1 Al; O to 1 Al (×2)"}, "top": {"eV_against_the_top_on_the_structures_mesh": 0.0, "parting_Ru1–C2_Å": 2.63, "bonded": "Ru to 2 Al; O to 1 Al (×2)"}, "after": {"eV_against_the_top_on_the_structures_mesh": -0.68, "parting_Ru1–C2_Å": 5.22, "bonded": "Ru to 2 Al; C to 1 Al; O to 1 Al (×2)"}}, "at_the_top": {"bonds_to_the_slab_Å": {"Ru1–Al(s)": [2.74, 2.74], "O21–Al(s)": [1.99], "O23–Al(s)": [2.0]}, "own_bonds_Å": {"C2–C5": 1.37, "C5–C6": 1.5, "C5–C10": 1.47, "C10–C11": 1.35, "C10–C14": 1.51, "Ru1–C18": 1.93, "C18–O19": 1.16, "Ru1–C20": 1.83, "C20–O21": 1.22, "Ru1–C22": 1.88, "C22–O23": 1.22}, "bader_charge_e": -1.76, "bader_charges_e": {"Ru1": 0.05, "C2": -0.08, "C5": -0.01, "C6": 0.02, "C10": -0.01, "C11": -0.06, "C14": 0.03, "C18": 0.84, "O19": -1.14, "C20": 0.57, "O21": -1.34, "C22": 0.53, "O23": -1.32}, "work_function_eV": {"the_layer_alone": 3.51, "with_it": 3.63}, "wavenumbers_cm-1": "123i 22 32 49 50 57 65 83 88 105 115 126 135 144 208 211 224 249 282 319 333 382 392 402 419 454 466 478 499 507 544 550 558 685 715 765 869 872 910 958 982 999 1016 1030 1184 1283 1351 1363 1369 1390 1421 1429 1441 1453 1521 1574 1605 1632 1918 2927 2941 2974 2985 3022 3031 3053 3059 3137 3141", "to_the_nearest_spectators_Å": ["O21–H(l) 2.15", "O21–H(l) 3.02"], "structure_Å": "Ru1 0.00 0.00 2.27; C2 0.90 -1.20 4.43; H3 0.28 -2.10 4.43; H4 1.89 -1.30 3.97; C5 0.66 -0.19 5.33; C6 1.68 0.90 5.52; H7 1.24 1.90 5.37; H8 2.09 0.89 6.54; H9 2.52 0.78 4.82; C10 -0.56 -0.15 6.14; C11 -1.71 -0.74 5.76; H12 -2.60 -0.71 6.39; H13 -1.81 -1.23 4.79; C14 -0.50 0.62 7.44; H15 -1.45 0.53 7.99; H16 0.30 0.25 8.10; H17 -0.31 1.69 7.27; C18 -0.80 1.52 3.16; O19 -1.12 2.51 3.67; C20 1.67 0.68 1.97; O21 2.79 1.09 1.75; C22 -0.81 -1.67 2.01; O23 -1.20 -2.81 1.81; Al(s) -1.13 0.97 -0.03; Al(s) 0.88 -1.04 -0.11; Al(s) 3.07 1.09 -0.23; Al(s) -1.22 -3.19 -0.15; H(l) 4.77 1.63 2.40; H(l) 1.98 3.89 2.54"}}, "notes": ["Ru(dmbd)(CO)3* is bound differently on the clean face (Ru to 1 Al; C to 1 Al; O to 1 Al (×2)), so the two faces' values are of unlike states.", "On the clean face, the reactants are still whole on both sides of the saddle, so it only changes how they're bound.", "The two faces' tops are bound in unlike ways, so their difference includes a change of path.", "In RPBE the reactant lies above the free molecule at this structure, so barriers and rates from that state mean little there."], "doubts": ["The barrier to getting through the layer from the gas has no estimate here, and may be what limits this step."], "run_times": ["a search for a fragment's layers with the learned potential PET-MAD (270 atoms): 7,916 s on 16 vCPUs (AMD EPYC).", "anneals by molecular dynamics, and relaxations with a learned potential, and not DFT (158 atoms): 130 s on one shared H100.", "relaxations with a learned potential, and not DFT (158 atoms): 2 s on one shared H100.", "rev-vdW-DF2 relaxation of a slab in our DFT code, 4 runs (158 atoms): 211 to 462 s each on 16 vCPUs (AMD EPYC).", "rev-vdW-DF2 single point on a slab in our DFT code, with a search for lower electronic states, 4 runs (158 to 181 atoms): 115 to 547 s each on 16 vCPUs (AMD EPYC, Intel Xeon).", "a search for a fragment's poses with the learned potential PET-MAD (149 atoms): 1,416 s on 16 vCPUs (AMD EPYC).", "a search for a step's saddles with the learned potential PET-MAD, 2 runs (149 to 181 atoms): 7,654 to 9,329 s each on 16 vCPUs (AMD EPYC).", "a search for a fragment's poses among spectators with the learned potential PET-MAD (181 atoms): 1,184 s on 16 vCPUs (AMD EPYC).", "rev-vdW-DF2 search for a saddle and its ends in our DFT code, with the learned potential PET-MAD choosing the steps (181 atoms): 12,387 s on 16 vCPUs (AMD EPYC).", "r²SCAN+rVV10 single point on a slab in our DFT code, with a search for lower electronic states, 2 runs (158 to 181 atoms): 315 to 341 s each on 16 vCPUs (AMD EPYC).", "optB88-vdW single point on a slab in our DFT code, with a search for lower electronic states, 2 runs (158 to 181 atoms): 113 to 120 s each on 16 vCPUs (AMD EPYC, Intel Xeon).", "RPBE single point on a slab in our DFT code, with a search for lower electronic states, 2 runs (158 to 181 atoms): 91 to 110 s each on 16 vCPUs (AMD EPYC, Intel Xeon).", "rev-vdW-DF2 force constants of an adsorbate by finite differences in our DFT code, 4 runs (181 atoms): 1,091 to 3,459 s each on 16 vCPUs (AMD EPYC, Intel Xeon)."]}